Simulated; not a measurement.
{"formula": "Pd0.492Au0.508", "space_group": "Fm-3m", "property": "random alloy", "of": {"alloy": "Pd1-xAux", "x": 0.508}, "method": {"name": "r²SCAN on a special quasirandom cell of 63 atoms, at 0 K and without the entropy of mixing", "program": "The DFT code, and icet 4.0 for the arrangement", "known_error": "In our tests on eight alloys of two metals, the mixing energy missed the measured or fitted one by 17 meV per atom on average, and by 48 in Cu–Au."}, "notes": ["The cell's spins were started in the ferromagnetic order that was found for Pd. No other start was tried, so a lower state may exist, and a real alloy's spins may be disordered. The mixing energy is taken from each end member's own lowest state, which for Au has no moments.", "The distances are means over each shared site's 12 nearest atoms.", "The formation energy is relative to fcc Au and fcc Pd (ferromagnetic in r²SCAN, unlike the real metal; the moments lower it by about 10 meV per atom).", "Our list of phases has no other structure of this formula, so none was compared."], "structure": {"cell": {"a": 4.018}, "sites": [[{"Pd": 0.492, "Au": 0.508}, "4a", 0, 0, 0]], "relaxed_in": "r²SCAN", "starting_structure": "one between the relaxed Pd and Au, both begun in the structure of Pd, which is a measured one from the Crystallography Open Database"}, "values": {"mixing_energy_meV_per_atom": -79.3, "interaction_parameter_eV_per_shared_site": -0.317, "formation_energy_eV_per_atom": -0.079, "net_spin_moment_μB_per_atom": 0.0, "density_g_per_cm3": 15.61, "volume_Å3_per_atom": 16.21, "volume_above_vegards_law_percent": -0.2, "mean_nearest_neighbour_distances_Å": {"Pd–Pd": 2.83, "Pd–Au": 2.84, "Au–Au": 2.87}}, "ground_state": {"method": "r²SCAN", "program": "dft", "energy_above_hull_meV_per_atom": 32}, "notes_on_the_results": {"notes": ["Among measured and predicted phases the hull is of PdAu (I4_1/amd) and Pd3Au4 (C2/m), and lies 111 meV per atom below the end members in this structure, from which the mixing energy is taken.", "The mixing energy takes the end members on their usual meshes, and would be −77.9 meV per atom with them on the cell's own k-points. In our tests on small cells of metals, the k-points left errors of up to 4 meV per atom in the mixing energy.", "The cell ended with next to no moment.", "The structure is the supercell's average, in Pd's symmetry, and the atoms lie up to 0.07 Å from its sites. A learned potential took the relaxation's first steps, and DFT finished it."]}, "run_times": {"this_property": ["r²SCAN single point, 15 runs: from 1 s (1 atom, 15×15×15 k-mesh, light settings) to 44 s (1 atom, 6,300 k-points, spin-polarised) on 4 vCPUs, summing to 3.0 min.", "r²SCAN single point (63 atoms, 100 k-points): 38 min on 16 vCPUs (AMD EPYC).", "r²SCAN relaxation, 7 runs (1 atom): from 2 s (2,000 k-points, 4 steps) to 19 s (24×24×24 k-mesh, spin-polarised, 4 steps) on 4 vCPUs, summing to 55 s.", "r²SCAN relaxation, 2 runs (63 atoms, 48 k-points, spin-polarised, 4 steps): 3.0 to 3.2 h each on 16 vCPUs (AMD EPYC).", "r²SCAN single point with band energies, 2 runs (1 atom): 2 s (14×14×14 k-mesh, bands at 332 k-points) and 10 s (24×24×24 k-mesh, bands at 413 k-points, spin-polarised) on 4 vCPUs (Intel Xeon).", "The learned potential PET-MAD, first guess at the structure, which DFT may not use (1 atom): 12 s on 4 vCPUs (Intel Xeon).", "The learned potential PET-OMat, relaxations of the shaken end members, with the choice of their supercell (63 atoms): 36 s on 4 vCPUs (Intel Xeon).", "icet and the learned potential PET-OMat, search for a special quasirandom structure, and its relaxation to start DFT from (63 atoms): 28 s on 4 vCPUs (Intel Xeon).", "Together these used 109 vCPU-hours.", "Its runs, timed or not, include those on its pure end members."]}}